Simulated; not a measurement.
{"formula": "ZrIr6Zn5", "space_group": "Cmmm", "property": "relaxed structure and formation energy", "method": {"name": "r²SCAN", "program": "our DFT code", "known_error": "On alloys and other crystals with few anions or none in our tests, it missed measured formation enthalpies by 0.05 eV per atom and volumes by 1.5% on average. Its competing phases and elements may have used any of our builds. Put on one zero, their energies agreed within 0.13 meV per atom in nine of ten, but about one magnetic run in fifty ended in another state."}, "notes": ["A learned potential took the relaxation's first steps, and DFT finished it. No distortion of lower symmetry was looked for, except any that an order of spins or orbitals brings, so the crystal may be unstable against one.", "The values with spin–orbit coupling rest on a further run, with no atom moved. All the others leave it out. In our tests on six compounds, our DFT code and VASP differed by 0.01 eV per atom on average in the coupling's effect on the formation energy.", "The hull is built from a list of measured and predicted phases of these elements, in the same method. Most of those were relaxed by a learned potential and then loosely by DFT, which in a few left the potential's cell as it was.", "In our tests the cohesive energies of 22 transition metals missed by 0.4 eV per atom on average, and a compound carries its elements' errors in proportion.", "The states at the Fermi level are averaged over about 0.1 eV.", "A label such as Ir1 counts that element's sites, in the structure's order.", "The formation energy is relative to ω-Zr (lower in r²SCAN than its usual form), fcc Ir and hcp Zn.", "Our list of phases has no other structure of this formula, so none was compared."], "values": {"formation_energy_eV_per_atom": -0.384, "energy_above_hull_meV_per_atom": 71, "cohesive_energy_eV_per_atom": 5.03, "band_gap_eV": 0.0, "states_at_fermi_level_per_eV_per_atom": 0.38, "unenhanced_sommerfeld_coefficient_mJ_per_K2_per_mol_of_atoms": 0.89, "density_g_per_cm3": 15.3, "volume_Å3_per_atom": 14.21, "magnetic_order": "none", "formation_energy_with_spin_orbit_eV_per_atom": -0.362, "band_gap_with_spin_orbit_eV": 0.0, "states_at_fermi_level_with_spin_orbit_per_eV_per_atom": 0.4, "dimensions_of_bonding": 3, "is_polar": false, "nearest_neighbours_Å": {"Ir–Zn": 2.57, "Zr–Ir": 2.7}, "neighbours": {"Zr": "8 Ir (4 at 2.70 and 4 at 2.72 Å) and 6 Zn (4 at 3.03 and 2 at 3.06 Å)", "Ir1": "6 Zn (2 at 2.57, 2 at 2.60 and 2 at 2.67 Å), 2 Zr at 2.70 Å and 5 Ir (1 at 2.90 and 4 at 3.10 Å)", "Ir2": "7 Zn at 2.58 to 2.68 Å, 1 Zr at 2.72 Å and 6 Ir at 2.95 to 3.13 Å", "Zn1": "8 Ir (4 at 2.60 and 4 at 2.68 Å), 4 Zn at 3.03 Å and 2 Zr at 3.06 Å", "Zn2": "8 Ir (2 at 2.62 and 6 at 2.67 Å), 2 Zr at 3.03 Å and 4 Zn (2 at 3.06 and 2 at 3.08 Å)", "Zn3": "8 Ir (2 at 2.57, 2 at 2.58 and 4 at 2.63 Å) and 6 Zn (2 at 3.03, 2 at 3.06 and 2 at 3.08 Å)"}, "lowest_mixture_of_other_formulas": [{"formula": "Ir4Zn9", "space_group": "I4/mmm", "share_of_atoms": 0.433, "formation_energy_eV_per_atom": -0.305, "structure_is_from": "our own calculations"}, {"formula": "ZrIr3", "space_group": "Pm-3m", "share_of_atoms": 0.333, "formation_energy_eV_per_atom": -0.802, "structure_is_from": "the Materials Project"}, {"formula": "IrZn", "space_group": "C2/m", "share_of_atoms": 0.233, "formation_energy_eV_per_atom": -0.24, "structure_is_from": "OQMD"}], "energy_above_that_mixture_meV_per_atom": 71}, "structure": {"cell": {"a": 4.318, "b": 12.888, "c": 6.128}, "sites": [["Zr", "2a", 0, 0, 0], ["Ir", "4l", 0, 0.5, 0.2633], ["Ir", "8n", 0, 0.1721, 0.2556], ["Zn", "2d", 0, 0, 0.5], ["Zn", "4i", 0, 0.3352, 0], ["Zn", "4j", 0, 0.3354, 0.5]], "relaxed_in": "r²SCAN", "before_relaxation": {"source": "a calculated one from the Alexandria database", "space_group": "Cmmm", "cell": {"a": 4.354, "b": 13, "c": 6.219}, "sites": [["Zr", "2a", 0, 0, 0], ["Ir", "4l", 0, 0.5, 0.2634], ["Ir", "8n", 0, 0.1719, 0.255], ["Zn", "2d", 0, 0, 0.5], ["Zn", "4i", 0, 0.3355, 0], ["Zn", "4j", 0, 0.335, 0.5]]}}, "notes_on_the_results": {"notes": ["No lower state came from starting with parallel spins."]}, "run_times": {"relaxation_and_ground_state": ["The learned potential PET-MAD, first guess at the structure, which DFT may not use (12 atoms): 14 s on 4 vCPUs (AMD EPYC).", "Our DFT code, r²SCAN single point, 4 runs (12 atoms): from 20 s (192 k-points, light settings) to 35 s (192 k-points, spin-polarised, light settings) on 4 vCPUs (Intel Xeon), summing to 1.9 min.", "Our DFT code, r²SCAN single point (12 atoms, 540 k-points): 7 s on 16 vCPUs (AMD EPYC).", "Our DFT code, r²SCAN relaxation, 2 runs (12 atoms): 11 s (216 k-points, 5 steps) and 23 s (540 k-points, 4 steps) on 16 vCPUs (Intel Xeon).", "Our DFT code, r²SCAN single point with band energies (12 atoms, 270 k-points, bands at 238 k-points): 19 s on 16 vCPUs (Intel Xeon).", "Our DFT code, r²SCAN single point with density of states (12 atoms, 144 k-points, 1,152-point k-mesh for the density of states): 9 s on 16 vCPUs (AMD EPYC).", "Our DFT code, r²SCAN+SOC single point with density of states (12 atoms, 144 k-points, 1,152-point k-mesh for the density of states): 60 s on 16 vCPUs (Intel Xeon).", "Together these used 43 vCPU-minutes."]}}